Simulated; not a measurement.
{"formula": "Pb6Bi2Po2S7", "space_group": "R-3m", "property": "relaxed structure and formation energy", "method": {"name": "r²SCAN+rVV10", "program": "dft", "known_error": "On layered crystals in our tests, it missed measured formation enthalpies by 0.08 eV per atom and volumes by 1.9% on average."}, "notes": ["A learned potential took the relaxation's first steps, and DFT finished it. No distortion of lower symmetry was looked for, except any that an order of spins or orbitals brings, so the crystal may be unstable against one.", "The hull is built from a list of measured and predicted phases of these elements, in the same method. Most of those were relaxed by a learned potential and then loosely by DFT, which in a few left the potential's cell as it was.", "Without spin–orbit coupling, which lowers free atoms of Tl, Pb, Bi and Po, the cohesive energy is too high.", "The density takes Po's mass number as 209.", "A label such as Pb1 counts that element's sites, in the structure's order.", "Our list of phases has no other structure of this formula, so none was compared.", "Nearly all the compounds of Po from which the hull is built are copies of like elements' compounds, so a missing competing phase is likelier than usual.", "Polonium has no stable isotope, so this crystal is radioactive.", "Without spin–orbit coupling, the gap in r²SCAN+rVV10 of a compound of Pb, Bi or Po can be far wider than the real one, as it is in PbTe and Bi₂Te₃.", "With spin–orbit coupling a gap in r²SCAN+rVV10 is usually too narrow, so it needn't be nearer the real one than the gap without."], "caution": "Some of these results are doubtful; see the notes after them.", "structure": {"cell": {"a": 4.241, "c": 92.279}, "sites": [["Pb", "6c", 0, 0, 0.0552], ["Pb", "6c", 0, 0, 0.2414], ["Pb", "6c", 0, 0, 0.3517], ["Bi", "6c", 0, 0, 0.4624], ["Po", "6c", 0, 0, 0.1837], ["S", "3a", 0, 0, 0], ["S", "6c", 0, 0, 0.1102], ["S", "6c", 0, 0, 0.2965], ["S", "6c", 0, 0, 0.4069]], "relaxed_in": "r²SCAN+rVV10", "before_relaxation": {"source": "a guess, made by putting other elements into another crystal's structure, with its cell estimated from like compounds, by learned potentials and a fit to DFT's volumes", "space_group": "R-3m", "cell": {"a": 4.276, "c": 93.155}, "sites": [["Pb", "6c", 0, 0, 0.0557], ["Pb", "6c", 0, 0, 0.2408], ["Pb", "6c", 0, 0, 0.3519], ["Bi", "6c", 0, 0, 0.4628], ["Po", "6c", 0, 0, 0.184], ["S", "3a", 0, 0, 0], ["S", "6c", 0, 0, 0.1103], ["S", "6c", 0, 0, 0.2964], ["S", "6c", 0, 0, 0.4071]]}}, "values": {"formation_energy_eV_per_atom": -0.549, "energy_above_hull_meV_per_atom": 2, "cohesive_energy_eV_per_atom": 3.5, "band_gap_eV": 0.53, "gap_is_direct": true, "least_direct_gap_eV": 0.53, "density_g_per_cm3": 7.98, "volume_Å3_per_atom": 28.18, "magnetic_order": "none", "formation_energy_with_spin_orbit_eV_per_atom": -0.434, "band_gap_with_spin_orbit_eV": 0.0, "states_at_fermi_level_with_spin_orbit_per_eV_per_atom": null, "dimensions_of_bonding": 2, "is_polar": false, "nearest_neighbours_Å": {"Pb–S": 2.97, "Bi–S": 3.01, "Bi–Po": 3.09}, "neighbours": {"Pb1, Pb2 and Pb3": "6 S at 2.97 to 2.98 Å [PbS₆ octahedron]", "Bi": "3 S at 3.01 Å and 3 Po at 3.09 Å", "Po": "3 Bi at 3.09 Å", "S1, S3 and S4": "6 Pb at 2.98 Å", "S2": "3 Pb at 2.97 Å and 3 Bi at 3.01 Å"}, "shortest_distances_of_other_pairs_Å": {"Po–Po": 3.99}, "lowest_mixture_of_other_formulas": [{"formula": "PbS", "space_group": "Fm-3m", "share_of_atoms": 0.588, "formation_energy_eV_per_atom": -0.671, "structure_is_from": "the Materials Project"}, {"formula": "PbBi2Po2S2", "space_group": "R-3m", "share_of_atoms": 0.412, "formation_energy_eV_per_atom": -0.38, "structure_is_by_analogy": true}], "energy_above_that_mixture_meV_per_atom": 2}, "notes_on_the_results": {"notes": ["The values with spin–orbit coupling rest on a further run, with no atom moved. All the others leave it out. In our tests on four compounds of Pb, formation energies lay 0.12 eV per atom below measured enthalpies on average without the coupling, and 0.03 below with it. Its states at the Fermi level have no value with spin–orbit coupling, since the mesh of k-points doesn't resolve so few.", "With a gap as narrow as this crystal's, r²SCAN+rVV10 can put the wrong valley lowest, as it does in Ge.", "Through their 6 S, Pb1 and Pb3 each share edges with 12 Pb, and corners with 6 Pb (Pb–S–Pb 180°). Through its 6 S, Pb2 shares edges with 9 Pb and 3 Bi, and corners with 3 Pb (Pb–S–Pb 180°) and 3 Bi. Through its 3 S, Bi shares edges with 3 Pb, and corners with 3 Pb and 6 Bi (Bi–S–Bi 90°). That count leaves out Po.", "The strongest bonds, judged by their lengths, form layers, and the shortest contact between those is Po–Po at 3.99 Å.", "The formation energy is relative to fcc Pb, rhombohedral Bi, simple cubic Po and orthorhombic S₈.", "The relaxed crystal is itself among the listed phases, one built by analogy with a form of Pb₆Bi₂Te₂S₇.", "No moments survive from a start with parallel spins.", "The band gap is direct, at Γ.", "With spin–orbit coupling it has no gap, as the valence and conduction bands touch."]}, "run_times": {"relaxation_and_ground_state": ["The learned potential PET-MAD, first guess at the structure, which DFT may not use (17 atoms): 13 s on 4 vCPUs (Intel Xeon).", "r²SCAN+rVV10 single point (17 atoms, 49 k-points, spin-polarised): 46 s on 16 vCPUs (Intel Xeon).", "r²SCAN+rVV10 single point (17 atoms, 49 k-points): 66 s on 4 vCPUs (Intel Xeon).", "r²SCAN+rVV10 relaxation, 2 runs (17 atoms): 95 s (100 k-points, 4 steps) and 3.9 min (49 k-points, 12 steps) on 16 vCPUs (Intel Xeon).", "r²SCAN+rVV10 single point with band energies, 2 runs (17 atoms, 64 k-points): 27 s (bands at 20 k-points) and 38 s (bands at 58 k-points) on 16 vCPUs (Intel Xeon).", "r²SCAN+rVV10 single point with band energies (17 atoms, 64 k-points, bands at 6 k-points): 81 s on 4 vCPUs (Intel Xeon).", "r²SCAN+rVV10+SOC single point with band energies (17 atoms, 49 k-points, bands at 8 k-points): 1.9 min on 16 vCPUs (Intel Xeon).", "r²SCAN+rVV10+SOC single point with density of states (17 atoms, 49 k-points, 392-point k-mesh for the density of states): 4.7 min on 16 vCPUs (Intel Xeon).", "Together these used 3.9 vCPU-hours."]}}